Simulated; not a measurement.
{"formula": "BaNi2S3", "space_group": "Cmcm", "property": "relaxed structure and formation energy", "method": {"name": "r²SCAN", "program": "dft", "known_error": "On compounds other than oxides and halides in our tests, it missed measured formation enthalpies by 0.06 eV per atom and volumes by 1.6% on average. Its competing phases and elements may have used any of our builds. Put on one zero, their energies agreed within 0.13 meV per atom in nine of ten, but about one magnetic run in fifty ended in another state."}, "notes": ["A learned potential took the relaxation's first steps, and DFT finished it. No distortion of lower symmetry was looked for, except any that an order of spins or orbitals brings, so the crystal may be unstable against one.", "The hull is built from a list of measured and predicted phases of these elements, in the same method. Most of those were relaxed by a learned potential and then loosely by DFT, which in a few left the potential's cell as it was.", "In our tests the cohesive energies of 22 transition metals missed by 0.4 eV per atom on average, and a compound carries its elements' errors in proportion.", "A label such as S1 counts that element's sites, in the structure's order.", "The formation energy is relative to bcc Ba, ferromagnetic fcc Ni and orthorhombic S₈.", "Its gap is called direct or indirect in the zone of the magnetic cell, which is twice as large as the crystal's primitive cell and folds its bands.", "r²SCAN's large moments can open a gap in a chalcogenide or pnictide of Fe, Co or Ni that is really a metal, as FeSe is, though a real gap may also be over twice as wide.", "r²SCAN can choose the wrong magnetic order, or give one to a crystal that really has none."], "values": {"formation_energy_eV_per_atom": -1.068, "energy_above_hull_meV_per_atom": 66, "cohesive_energy_eV_per_atom": 4.44, "band_gap_eV": 0.11, "gap_is_direct": false, "least_direct_gap_eV": 0.13, "density_g_per_cm3": 4.65, "volume_Å3_per_atom": 20.86, "magnetic_order": "antiferromagnetic", "kind_of_order_is_decided_in_this_method": true, "net_moment_μB_per_formula_unit": 0.0, "dimensions_of_bonding": 3, "is_polar": false, "nearest_neighbours_Å": {"Ni–S": 2.2, "Ba–S": 3.25}, "neighbours": {"Ba": "10 S (8 at 3.25 to 3.42 and 2 at 3.86 Å) and 8 Ni (4 at 3.87 and 4 at 3.95 Å) [2 more S at 4.51 Å]", "Ni": "4 S (2 at 2.20 and 2 at 2.25 Å) and 2 Ni at 2.57 Å [NiS₄ tetrahedron, angles 104 to 116°]", "S1": "4 Ni at 2.25 Å and 2 Ba at 3.42 Å", "S2": "2 Ni at 2.20 Å (71° apart) and 4 Ba (2 at 3.25, 1 at 3.33 and 1 at 3.86 Å)"}, "lowest_mixture_of_other_formulas": [{"formula": "NiS", "space_group": "P6_3/mmc", "share_of_atoms": 0.667, "formation_energy_eV_per_atom": -0.486}, {"formula": "BaS", "space_group": "Fm-3m", "share_of_atoms": 0.333, "formation_energy_eV_per_atom": -2.428, "structure_is_from": "the Materials Project"}], "energy_above_that_mixture_meV_per_atom": 66}, "structure": {"cell": {"a": 8.874, "b": 10.988, "c": 5.135}, "sites": [["Ba", "4c", 0, 0.1842, 0.25], ["Ni", "8e", 0.343, 0, 0], ["S", "4c", 0, 0.6107, 0.25], ["S", "8g", 0.2111, 0.8772, 0.25]], "relaxed_in": "r²SCAN", "before_relaxation": {"source": "a calculated one from the Alexandria database", "space_group": "Cmcm", "cell": {"a": 8.545, "b": 10.817, "c": 5.379}, "sites": [["Ba", "4c", 0, 0.1787, 0.25], ["Ni", "8e", 0.3412, 0, 0], ["S", "4c", 0, 0.601, 0.25], ["S", "8g", 0.208, 0.8758, 0.25]]}}, "notes_on_the_results": {"notes": ["Through its 10 S, Ba shares faces with 4 Ba, edges with 4 Ba and 8 Ni, and corners with 4 Ba and 8 Ni. Through its 4 S, Ni shares edges with 4 Ba and 3 Ni, and corners with 4 Ba and 2 Ni (Ni–S–Ni 115°).", "Another structure of this formula, one built by analogy with a form of BaPt₂S₃, in space group P4_12_12, lies 29 meV per atom below the crystal. That structure has a formation energy of −1.097 eV per atom and 21.1 Å³ per atom, and is listed with 24 atoms in its primitive cell. On its own mesh of k-points, that structure's gap is 0.5 eV in r²SCAN (a full calculation, which looks between those k-points, may find it up to 1 eV narrower, or closed)."]}, "run_times": {"relaxation_and_ground_state": ["The learned potential PET-OMat, first guess at the structure, which DFT may not use (12 atoms): 11 s on 4 vCPUs (AMD EPYC).", "r²SCAN single point, 9 runs (12 atoms): from 10 s (128 k-points, light settings) to 32 s (128 k-points, spin-polarised, light settings) on 4 vCPUs, summing to 3.5 min.", "r²SCAN single point, 21 runs: from 10 s (12 atoms, 128 k-points, spin-polarised, light settings) to 44 s (24 atoms, 180 k-points, spin-polarised) on 16 vCPUs (AMD EPYC), summing to 6.1 min.", "r²SCAN relaxation, 5 runs: from 14 s (12 atoms, 180 k-points, 7 steps) to 49 s (24 atoms, 90 k-points, spin-polarised, 12 steps) on 16 vCPUs (AMD EPYC), summing to 2.8 min.", "r²SCAN single point with band energies, 2 runs (24 atoms, 180 k-points, spin-polarised): 49 s (bands at 16 k-points) and 60 s (bands at 85 k-points) on 16 vCPUs (AMD EPYC).", "Together these used 3.1 vCPU-hours."]}}